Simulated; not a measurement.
{"formula": "NaVSi2O6", "space_group": "C2/c", "property": "the elastic constants, and the bulk, shear and Young's moduli", "method": {"name": "small strains, starting from the crystal as relaxed in PBE+D3", "program": "our DFT code", "run_in": "PBE+D3", "as_run": ["Our DFT code strained the relaxed crystal, in PBE+D3."], "by_quantity": ["bulk modulus: PBE+D3, Hill's mean"], "in_general": "The cell is strained slightly along each independent direction, its atoms are relaxed, and the elastic constants are read from the stresses, in the ground state's own method and magnetic order. The moduli are Hill's means for a dense polycrystal at 0 K. They say how a perfect crystal gives at first, and nothing of when it yields or breaks. Our DFT code, VASP or ABINIT gives the forces and stresses, and our own scripts fit the constants to them. Outside our DFT code they also relax the atoms, and they correct VASP's stress for its cutoff."}, "notes": ["Our DFT code strained the relaxed crystal, in PBE+D3."], "values": {"bulk_modulus_in_GPa": 114, "shear_modulus_in_GPa": 68, "Young's_modulus_in_GPa": 169}, "structure": {"cell": {"a": 9.699, "b": 8.689, "c": 5.285, "beta": 106.1}, "sites": [["Na", "4e", 0, 0.1957, 0.25], ["V", "4e", 0, 0.5917, 0.25], ["Si", "8f", 0.2086, 0.0926, 0.7618], ["O", "8f", 0.1161, 0.4163, 0.1471], ["O", "8f", 0.1366, 0.2596, 0.6883], ["O", "8f", 0.1469, 0.0132, 0.9925]], "relaxed_in": "PBE+D3", "starting_structure": "a measured one from the Crystallography Open Database"}, "notes_on_the_results": {"notes": ["Elastic constants in GPa (atoms relaxed under strains of about 1%, x along a and y in the plane of a and b): C₁₁ = 221, C₁₂ = 88.0, C₁₃ = 52.3, C₂₂ = 192, C₂₃ = 51.9, C₃₃ = 258, C₄₄ = 58.6, C₅₅ = 45.6, C₆₆ = 92.8, C₁₅ = 14.3, C₂₅ = 18.4, C₃₅ = 20.1, C₄₆ = −6.1.", "A polycrystal, by Hill's mean: bulk modulus 114 GPa, shear modulus 67.5 GPa, Young's modulus 169 GPa, Poisson's ratio 0.25."]}, "run_times": {"this_calculation": ["Our DFT code, PBE+D3 relaxation in a fixed cell for the elastic constants, 9 runs (20 atoms, 891 k-points, spin-polarised): from 2.4 min (4 steps) to 13 min (8 steps) on 16 vCPUs, summing to 75 min.", "Our DFT code, PBE+D3 single point for the elastic constants (20 atoms, 891 k-points, spin-polarised): 2.3 min on 16 vCPUs (Intel Xeon).", "Together these used 21 vCPU-hours."]}}